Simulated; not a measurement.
{"property": "adsorption energy", "adsorbate": "SiMe3(NHSiMe3)", "adsorbate_name": "hexamethyldisilazane", "adsorbate_formula": "C6H19NSi2", "surface": "bare β-Mo₂N(001)", "series": ["Adsorption of trimethylsilyl compounds, Me3SiX, on bare β-Mo₂N(001), changing the group X", "Adsorption of SiMe3(NHSiMe3) on the bare (100) faces of cubic nitrides and carbides, changing the compound"], "definition": "The energy of the slab with one adsorbate, less those of the relaxed clean slab and the free adsorbate, so that a negative one means binding. It has no zero-point, thermal or spin–orbit term.", "method": "Plane-wave PAW DFT, with a dipole correction and Gaussian smearing of 0.2 eV, extrapolated to none. r²SCAN+rVV10 relaxed the slabs at a cutoff of 570 eV with a shifted 2×2 mesh, and their energies are single points with a Γ-centred 3×3 mesh. rev-vdW-DF2 and vdW-DF2 each relaxed the lowest structure and its references again, with no search of its own (so a looser form may be lower in it) and with the slab scaled to its own lattice, at 510 eV (570 for vdW-DF2). The free adsorbate is in a box, at Γ with 0.01 eV of smearing, relaxed from a conformer that the learned potential OrbMol chose. The DFT code's cutoffs are the middle of a smooth edge, and its single points have its search for lower electronic states. The slab's runs have no spin, though r²SCAN+rVV10 would lower the clean one's free energy at this smearing by 0.04 eV by making it magnetic, which is probably an artefact.", "slab": "The slab was cut from the bulk crystal, with 4 atomic layers. The lowest 2 are held at the bulk's places. The best arrangements from annealing with the learned potential PET-MAD-S were at most 0.01 eV lower in DFT. Its cell has 64 Mo and 32 N, and one adsorbate on one side, which is 0.69 per nm².", "search": "The learned potential PET-MAD with D3 and another learned potential proposed poses from 240 starts and 48 further moves. DFT took a few steps in 10 trials, and went on to relax 5. The search was for the whole molecule, and didn't look for its reactions, whose products may lie much lower. Starts were put in contact, so a barrier may lie between the gas and a structure here.", "known_errors": "Against 5 measured energies of small molecules on RuO₂, IrO₂ and TiN, r²SCAN+rVV10 failed our check. It missed them by 0.47 eV on average (41% of their mean), mostly binding too strongly. The other methods' errors in the energies were 31% in rev-vdW-DF2, 17% in vdW-DF2 and 36% in RPBE. None of those adsorbates had Si. Against the RPA on its own structures, on Cu, Ru, Mo and TiN, r²SCAN+rVV10 bound molecules more strongly by 0.42 eV on average (44%, in 38 cases), and atoms and radicals by 0.45 eV (12%, in 17). rev-vdW-DF2 did so by 21% and 13%. In 70 random cases, two searches that were at least as thorough as this one differed by over 0.05 eV in five (by up to 1.2 eV, or about 50%), and in a sixth only one of them found a minimum with the molecule whole. So a lower structure is missed in a few per cent or more. In 25 cases, 1.3 to 2 times the area moved the energy by 0.02 eV on average (1%), and 0.19 at most. On ten metallic faces two more held layers moved CO's and O's energies by 0.06 eV on average (2%), and by 0.13 at most.", "notes": ["The energies here count from a higher, metastable form."], "adsorption_energy_eV": {"r²SCAN+rVV10": -1.33, "rev-vdW-DF2": -1.07, "vdW-DF2": -0.65}, "agreement": "The 3 functionals agree on the sign. They span 0.68 eV, or 51% of r²SCAN+rVV10's value.", "lower_product_from_another_start": {"about": "So in r²SCAN+rVV10 the whole adsorbate is at best metastable. The barrier to this wasn't calculated and may be high, and other products may lie lower.", "binding": "It is split into C5H16NSi2 (bonded to the surface's Mo) and CH3 (bonded to the surface's Mo). Within the adsorbate 1 Si–C bond opened.", "energy_from_the_same_zero_eV": {"r²SCAN+rVV10": -1.95, "rev-vdW-DF2": -1.66, "vdW-DF2": -0.49}}, "log10_of_the_desorption_rate_per_s": {"about": "Only an estimate, which takes the binding energy for the barrier. Its prefactor of 1e16 per second is assumed, and could be off by two or three powers of ten. Each 0.1 eV of error in the energy is about another, and r²SCAN+rVV10 mostly binds too strongly, so the true rate is probably higher, and may lie outside the range. A reaction may come first.", "150 °C": {"r²SCAN+rVV10": 0, "range_over_the_functionals": [0, 8]}, "300 °C": {"r²SCAN+rVV10": 4, "range_over_the_functionals": [4, 10]}}, "in_r²SCAN+rVV10": {"geometry": {"about": "A bond here is a distance within 0.4 Å of the sum of two covalent radii, or 0.3 Å with H.", "binding": "Its N is bonded to 1 Mo of the surface; 1 of its H is bonded to 1 Mo of the surface; 1 of its C is bonded to 1 Mo of the surface.", "bonds_to_the_surface": {"adsorbate N (which had bonds to 1 H and 2 Si) to surface Mo (which had 3 N among its neighbours)": {"ang": [2.49], "bond_index_ICOBI": [0.27]}, "adsorbate H (which had bonds to 1 C) to surface Mo (which had 2 N among its neighbours)": {"ang": [2.12], "bond_index_ICOBI": [0.06]}, "adsorbate C (which had bonds to 3 H and 1 Si) to surface Mo (which had 2 N among its neighbours)": {"ang": [2.67], "bond_index_ICOBI": [0.1]}}, "height_of_its_lowest_N_over_the_outermost_Mo_and_N_ang": 2.42, "its_most_changed_bonds_free_and_adsorbed_ang": {"Si–N": [[1.732, 1.796], [1.732, 1.794]], "C–H": [[1.092, 1.11], [1.093, 1.11], [1.093, 1.107], [1.093, 1.106]], "N–H": [[1.01, 1.026]]}, "angles_free_and_adsorbed_deg": {"at its bonded N": [[114.5, 114.5, 131.0], [106.1, 108.4, 115.8]]}, "largest_move_in_the_slab_but_for_H_ang": {"Mo": 0.11}, "shortest_distance_to_its_periodic_images_ang": 4.39}, "parts_of_the_energy_eV": {"straining_the_slab": 0.17, "straining_the_adsorbate": 0.59, "between_its_periodic_images_without_the_slab": -0.01, "joining_the_two_in_those_shapes": -2.08}, "rVV10's_term_within_the_whole_eV": -0.9, "bader_charges_e": {"net_on_the_adsorbate's_atoms": -0.12, "at_its_closest_bonds_before_and_after": {"adsorbate N (which had bonds to 1 H and 2 Si)": [-1.99, -1.94], "surface Mo (which had 3 N among its neighbours)": [0.94, 1.01], "adsorbate H (which had bonds to 1 C)": [-0.01, -0.04], "adsorbate C (which had bonds to 3 H and 1 Si)": [-0.73, -0.82]}}, "dipole_of_the_free_adsorbate_debye": 0.47, "work_function_clean_and_covered_eV": [3.79, 2.85], "d_band_centre_of_the_clean_site_from_the_fermi_level_eV": {"Mo": -0.35}, "other_relaxed_structures": [{"binding": "Its N is bonded to 1 Mo of the surface; 2 of its C are each bonded to 1 Mo of the surface.", "closest_bonds": ["adsorbate N (which had bonds to 1 H and 2 Si) to surface Mo (which had 3 N among its neighbours), 2.53 Å", "adsorbate C (which had bonds to 3 H and 1 Si) to surface Mo (which had 2 N among its neighbours), 2.67 Å"], "energy_from_the_same_zero_eV": -1.31}, {"binding": "Its N is bonded to 1 Mo of the surface.", "closest_bonds": ["adsorbate N (which had bonds to 1 H and 2 Si) to surface Mo (which had 3 N among its neighbours), 2.53 Å"], "energy_from_the_same_zero_eV": -1.31}], "structure": {"about": "In Å, from the slab's nearest atom, with z along the outward normal.", "cell_ang": [[12.014, 0.0, 0.0], [0.0, 12.014, 0.0], [0.0, 0.0, 30.0]], "adsorbate": ["Si -4.27 -0.45 3.60", "C -4.34 0.57 5.16", "H -4.23 1.63 4.93", "H -5.34 0.44 5.61", "H -3.61 0.31 5.92", "C -5.81 0.06 2.68", "H -5.58 0.95 2.06", "H -6.62 0.35 3.35", "H -6.21 -0.79 2.08", "C -4.29 -2.29 3.92", "H -3.45 -2.64 4.52", "H -4.29 -2.84 2.97", "H -5.20 -2.55 4.45", "C 0.16 0.47 2.93", "Si -1.25 -0.67 3.35", "C -1.24 -0.58 5.22", "C -0.88 -2.47 2.96", "N -2.79 -0.08 2.65", "H 0.62 0.61 1.93", "H 1.01 0.15 3.55", "H -0.09 1.49 3.25", "H -1.37 0.44 5.59", "H -1.99 -1.21 5.71", "H -0.26 -0.92 5.55", "H 0.08 -2.56 2.42", "H -1.67 -2.97 2.39", "H -0.74 -3.04 3.88", "H -2.70 0.94 2.58"], "nearest_atoms_of_the_slab": ["Mo 0.00 0.00 0.00", "Mo -6.03 -0.02 0.02", "Mo -0.05 -3.02 0.09", "Mo -2.97 -0.08 0.17", "N -4.53 -1.57 0.34", "N -1.53 -4.55 0.35", "N -1.52 1.52 0.34", "N -7.55 1.51 0.37", "N 1.49 -1.53 0.36", "Mo -3.04 -3.06 -0.03", "Mo -6.02 3.00 0.09", "Mo -6.06 -3.08 0.08", "Mo 2.99 -0.01 0.07", "Mo -0.01 3.03 0.08", "Mo -3.02 3.00 -0.01", "Mo 2.98 -3.02 -0.01", "Mo 1.49 1.49 -1.68", "Mo 2.98 2.99 -0.02", "Mo -4.51 1.47 -1.64"]}}, "as_the_other_functionals_relaxed_it": {"rev-vdW-DF2": {"lattice_longer_by_percent": 0.3, "bond_from_its_N_to_Mo_ang": 2.49}, "vdW-DF2": {"lattice_longer_by_percent": 2.9, "binding": "Its H is near enough to the surface's Mo for a long or partial bond.", "distance_from_its_H_to_Mo_ang": 2.45}}, "orbital_levels_from_the_vacuum_eV": {"about": "An empty level within 1.2 eV of the vacuum is left out.", "r²SCAN+rVV10": {"free_adsorbate": {"highest_filled": -5.75}}}, "runs_below": "They are those on the slab with its adsorbate, and any that ran out of memory. The references' had like inputs, and are left out with their warnings. The first steps were stopped after six on purpose, which the DFT code can call a failure.", "run_times": ["run in the DFT code that needed more memory: 43 s on 8 vCPUs (AMD EPYC).", "relaxations with a learned potential, and not DFT (124 atoms): 55 s on one shared H100.", "search for poses with the learned potential PET-MAD-S 1.6.0 and D3 (124 atoms): 1,582 s on 16 vCPUs (AMD EPYC).", "r²SCAN+rVV10 first steps from several poses in the DFT code, 3 runs (124 atoms): 1,440 to 4,375 s each on 8 vCPUs (Intel Xeon).", "r²SCAN+rVV10 relaxation, 5 runs (124 atoms): 889 to 3,531 s each on 8 vCPUs (Intel Xeon).", "r²SCAN+rVV10 single point, 5 runs (124 atoms): 394 to 774 s each on 16 vCPUs (AMD EPYC, Intel Xeon).", "rev-vdW-DF2 relaxation, 2 runs (124 atoms): 394 to 531 s each on 8 vCPUs (AMD EPYC).", "rev-vdW-DF2 single point, 2 runs (124 atoms): 111 to 218 s each on 16 vCPUs (AMD EPYC, Intel Xeon).", "vdW-DF2 relaxation, 2 runs (124 atoms): 1,004 to 1,204 s each on 8 vCPUs (AMD EPYC).", "vdW-DF2 single point, 2 runs (124 atoms): 123 to 130 s each on 16 vCPUs (AMD EPYC)."]}